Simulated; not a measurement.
{"formula": "CaMgAgGe2", "space_group": "I-4m2", "property": "electric field gradients and quadrupole couplings", "method": {"name": "r²SCAN", "program": "dft", "known_error": "In our tests on 74 crystals, 83 quadrupole couplings of various elements lay typically 10% from the measured ones, and within 25% four times in five, though small ones can be far off."}, "notes": ["The gradients are for atoms at rest. Vzz is the tensor's principal value of largest size. A coupling is the size of eQVzz/h, for the isotope's tabulated quadrupole moment Q (Stone, IAEA, INDC(NDS)-0833, 2021)."], "caution": "Some of these results are doubtful; see the notes after them.", "structure": {"cell": {"a": 4.29, "c": 11.344}, "sites": [["Ca", "2a", 0, 0, 0], ["Mg", "2c", 0, 0.5, 0.25], ["Ag", "2d", 0, 0.5, 0.75], ["Ge", "4e", 0, 0, 0.393]], "relaxed_in": "r²SCAN", "starting_structure": "a guess, made by putting other elements into another crystal's structure, and relaxing or resizing it with learned potentials"}, "values": {"sites": {"Ca": {"Vzz_1e21_V_per_m2": 0.62, "asymmetry": 0.0, "isotope": "43Ca", "quadrupole_coupling_size_MHz": 0.608, "highest_NQR_line_MHz": 0.13}, "Mg": {"Vzz_1e21_V_per_m2": -0.84, "asymmetry": 0.0, "Vzz_axis": "along c", "isotope": "25Mg", "quadrupole_coupling_size_MHz": 4.03, "highest_NQR_line_MHz": 1.21}, "Ag": {"Vzz_1e21_V_per_m2": -3.94, "asymmetry": 0.0}, "Ge": {"Vzz_1e21_V_per_m2": -6.53, "asymmetry": 0.41, "isotope": "73Ge", "quadrupole_coupling_size_MHz": 30.9, "highest_NQR_line_MHz": 5.09}}}, "ground_state": {"method": "r²SCAN", "program": "dft", "energy_above_hull_meV_per_atom": 0, "magnetic_order": "none"}, "notes_on_the_results": {"notes": ["At Ca, Ag and Ge, a coarser mesh of k-points may change the gradient by up to a quarter, or by 0.04 × 10²¹ V/m² where it is small."]}, "run_times": {"this_property": ["r²SCAN single point with electric field gradients, 2 runs (5 atoms): 17 s (1,944 k-points) and 43 s (4,000 k-points) on 4 vCPUs (AMD EPYC)."]}}